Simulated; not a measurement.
{"formula": "CoRhSi", "space_group": "P4/nmm", "property": "orbital make-up of the electronic states", "method": {"name": "r²SCAN, with Löwdin's projections of the states", "program": "our DFT code", "known_error": "In our tests on 61 crystals, our DFT code and VASP agreed within 0.05 eV on a centre and 1 point on a share nine times in ten, but another choice of orbitals often changes a share by 10 to 60% of itself, and typically moves a centre by 0.1 eV, or by 0.3 for an early metal's d and 0.7 for a metal's p."}, "notes": ["Our DFT code projects the states on free atoms' orbitals, made orthogonal by Löwdin's method, and our own script averages over energy, so counts and shares are approximate.", "A shell's centre is the mean energy of the middle 80% of its filled states, over all its element's atoms, and its marks are the means around their 10% and 90% points. Its count includes its share of the bonds, so a formally empty shell has one too.", "Energies are from the Fermi level, and states are counted down to −12 eV, or −17 for Si 3p. A shell may have gaps between its marks, so its centre is a mean and needn't be a level. Weight in a distant band can pull a mark far out, and the centre too.", "Densities of states are of both spins, and are converged to about 5%, except beside narrow peaks and in dips. Those at the Fermi level are averaged over about 0.1 eV, so beside a steep edge they take in its tail.", "The rest of the states lies in shells that aren't named, such as most elements' outer s, or in no orbital, as between the atoms. Most metals' empty p shells aren't projected on, so their neighbours' counts and shares take in part of that weight.", "The remaining notes are on the crystal's structure and ground state.", "r²SCAN puts the magnetic metals Cr, Fe and Co too low in energy beside many of their compounds, so one that has been made can seem unstable, most of all where that element is among its competing phases.", "r²SCAN can give a metal moments that are too large, or that the real one lacks, and can choose the wrong order."], "caution": "The crystal's structure or ground state is in some doubt; see the notes after the results.", "structure": {"origin_choice": 2, "cell": {"a": 3.468, "c": 6.138}, "sites": [["Co", "2a", 0.75, 0.25, 0], ["Rh", "2c", 0.25, 0.25, 0.3538], ["Si", "2c", 0.25, 0.25, 0.7372]], "relaxed_in": "r²SCAN", "starting_structure": "a calculated one from the Alexandria database"}, "values": {"filled_shells": {"Co 3d": {"electrons_per_atom": 7.8, "centre_eV": -2.7, "lower_mark_eV": -5.0, "upper_mark_eV": -0.8}, "Rh 4d": {"electrons_per_atom": 8.4, "centre_eV": -2.9, "lower_mark_eV": -5.5, "upper_mark_eV": -0.9}, "Si 3p": {"electrons_per_atom": 2.8, "centre_eV": -4.62, "lower_mark_eV": -6.8, "upper_mark_eV": -1.6}}, "states_at_the_fermi_level_per_eV_per_atom": 0.38, "mean_states_per_eV_per_atom_in_ranges_from_the_fermi_level": {"−1.5 to 0 eV": 1.01, "−0.3 to 0 eV": 0.37, "0 to 0.3 eV": 0.58, "0 to 1.5 eV": 0.47}, "shares_at_the_fermi_level_percent": {"Co 3d": 54, "Rh 4d": 27, "Si 3p": 10, "the rest": 9}, "states_at_the_fermi_level_per_eV_per_atom_of_its_element": {"Co 3d": 0.62, "Rh 4d": 0.31, "Si 3p": 0.12}}, "ground_state": {"method": "r²SCAN", "program": "our DFT code", "energy_above_hull_meV_per_atom": 60, "magnetic_order": "antiferromagnetic"}, "notes_on_the_results": {"notes": ["Within 1.5 eV of the Fermi level the density of states, per eV and atom and averaged over about 0.1 eV, is highest (1.53) at −1.10 eV. Within 1.5 eV of the Fermi level it is lowest (0.14) at +1.20 eV.", "The remaining notes are on the crystal's structure and ground state.", "The pattern of the opposed spins is in doubt, since the order that was lowest in rougher runs seems to lack a change of structure by which the ground state gained.", "In its magnetic order, a distortion strains the crystal by up to 1.9% and shifts atoms by up to 0.07 Å, which is averaged out in the structure that is given."]}, "run_times": {"this_property": ["Our DFT code, r²SCAN single point with density of states (12 atoms, 360 k-points, 2,299-point k-mesh for the density of states, spin-polarised): 54 s on 16 vCPUs (AMD EPYC)."]}}